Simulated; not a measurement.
{"material": "ZrO2 with Ce on 6.25% of the cation sites, as a (111) film at +3% biaxial strain", "series": ["Fluorite oxides with 2 Ce on cation sites, in a cell of 32 formula units, as a (111) film at +3% strain: the host changes", "ZrO2 with 2 X on cation sites, in a cell of 32 formula units, as a (111) film at +3% strain: the element X changes", "ZrO2 with 2 Ce on cation sites, in a cell of 32 formula units, as a (111) film: the strain changes"], "method": "Plane-wave PAW DFT in our DFT code, with static nuclei, in a neutral periodic cell of 32 formula units, Zr30Ce2O64. Structures were searched with the learned potential PET-MAD, which also proposed the steps, and relaxed on r²SCAN+rVV10's forces at the k-point (¼, ¼, ¼). Values in r²SCAN, PBEsol and LDA are each relaxed again in that functional, on its own lattice, and HSE06's are single points on the r²SCAN+rVV10 structures. Energies, gaps and charges are taken on four k-points that include Γ, after a search for lower electronic states, which also tries spin in the main method, and in the others if the gap is narrow. A gap is between the last filled and the first empty level there, a defect's included. The smooth cutoff is centred at 570 eV, or 510 eV in HSE06. The film is a bulk cell with no surfaces, whose plane is held at this strain from the same composition's stress-free polar phase (positive is tensile). It can stretch and shear out of that plane. The polar phase's long axis is a, its polar and spacer layers alternate along b, and its polar axis is c. Space groups are those of the pure oxides. The starting state was tested for a plateau by relaxing its atoms further, towards 0.001 eV/Å, and then its cell if they moved, and any fall of over 0.5 meV per formula unit was kept. The reversed states and any minimum on a route weren't tested so. The cations are in one fixed quasi-random arrangement. Coordinations are Hoppe's effective ones, with their weighted bond lengths. The dopants' and vacancies' sites aren't searched again in the reversed state, so it can differ in energy. Uniform reversal is a climbing elastic band on which the rows of anions along c are held in step, as is the ions' net shift along a and b. The atoms are otherwise free. A barrier is its top over the starting state. That top wasn't tested for a second unstable direction, so a lower way may lie beside it. The polarisation is half the charge that a reversal moves along c, by Berry phases. Those phases, and the images' and the reversed state's energies, are at (¼, ¼, ¼). The steepest slope is the field along c at which the band's own path would run downhill throughout. Nothing is relaxed in a field, so it only estimates the intrinsic coercive field. Real films switch by nuclei and moving walls, at lower fields. The free path holds no atoms, and its barrier depends on the cell's size. It was searched with PET-MAD, on which its way between the saddles rests. The other methods have only the saddle that is highest in the main one.", "known_errors": ["The checks against measurements give mean differences, for r²SCAN+rVV10 unless another method is named. Our marks were set beforehand. A value's is in brackets, and changes between compositions or stresses have to be within 50% of their size, with 80% going the right way.", "The polarisation by the tetragonal route, against spontaneous ones inferred from Y-doped HfO2 films: 12% off on 3 values (mark 20%). This met our marks.", "That polarisation, against √3 times the remanent one of (111) HfO2 films with Ce, Y or Zr: 2.1 times as large on 5 values (mark 20%); the changes are 46% off; 2 of 2 go the right way. This missed our marks. A remanent value counts only the part of a film that is polar and switches.", "The steepest slope of a uniform reversal's energy against its polarisation, on the route where it's least, against the coercive fields along c of (111) HfO2 films with Ce, Y or Zr: 7.7 times as large on 5 values (mark 50%). This missed our marks. Films switch by nuclei and moving walls.", "Barriers have no measured values. Other dopants weren't checked, nor the effects of vacancies or strain.", "VASP's r²SCAN+rVV10 differs by 4% on 22 barriers (of 74 meV per formula unit on average).", "In undoped crystals, on 24 barriers (of 106 meV per formula unit on average), the differences from the RPA are 5% for r²SCAN+rVV10, 7% for r²SCAN, 5% for PBEsol, 9% for LDA and 12% for HSE06.", "The free path is searched twice, the second time harder, and the lower sound one is kept. ", "Our DFT code warns that the Berry phases' mesh is coarse, but 2×2×4 k-points changed 15 polarisations by 0.3% at most.", "Another quasi-random arrangement of the dopants changed 48 uniform barriers by 11% on average, and 37 meV per formula unit at most."], "doubts": ["Some of these results are doubtful; see the notes after them."], "starting_state": {"r²SCAN+rVV10": {"a_b_c_A": [5.357, 5.156, 5.159], "angles_deg": [92.1, 92.1, 91.9], "volume_per_cation_site_A3": 35.55, "by_element": {"Ce": {"coordination": 6.6, "bond_A": 2.278, "bader_charge_e": 2.42}, "Zr": {"coordination": 6.4, "bond_A": 2.153, "bader_charge_e": 2.69}, "O": {"coordination": 3.2, "bond_A": 2.16, "bader_charge_e": -1.34}}, "mean_anion_shifts_from_fluorite_A": {"tetragonal_along_a": 0.37, "polar_along_c": 0.228, "antipolar_along_c": 0.23}, "mean_stress_in_the_plane_GPa": 8.0}, "gap_eV": {"r²SCAN+rVV10": 2.31, "HSE06": 3.9}}, "uniform_reversal": {"by the tetragonal structure": {"motion": "The threefold oxygens go back through their fluorite sites, and the same layers end polar.", "barrier_meV_per_formula_unit": {"r²SCAN+rVV10": 9.7, "HSE06": 4.6}, "HSE06_along_the_band": {"about": "The r²SCAN+rVV10 top is image 3, where the start is 0. HSE06 was run on each inner image whose r²SCAN+rVV10 energy over the start is positive and exceeds 80% of HSE06's at that top, and its highest counts as its top. Its own path wasn't relaxed.", "energy_by_image_meV_per_formula_unit": {"2": 3.2, "3": 4.6, "4": 2.5}}, "polarisation_uC_per_cm2": {"r²SCAN+rVV10": 39.0, "r²SCAN": 34.9, "PBEsol": 39.8, "LDA": 42.6}, "steepest_slope_as_a_field_there_and_back_MV_per_cm": {"r²SCAN+rVV10": [9.7, 5.1], "r²SCAN": [2.4, 2.0], "PBEsol": [11.6, 5.6], "LDA": [6.9]}, "reversed_state's_energy_meV_per_formula_unit": {"r²SCAN+rVV10": -5.6, "r²SCAN": -5.6, "PBEsol": -5.6, "LDA": -6.4}, "r²SCAN+rVV10": {"tetragonal_minimum": "a distorted one, in which only 27% of the Hf and Zr that could have eight bonds keep them", "polarisation_normal_to_the_film_uC_per_cm2": 21.9, "anions'_mean_travel_against_the_cations_A": 0.446, "effective_charge_of_an_anion_over_that_travel_e": -1.94, "images": {"charge_switched_uC_per_cm2": [0.0, 5.6, 11.6, 18.0, 25.1, 32.5, 39.7, 42.1, 44.2, 54.2, 62.0, 70.5, 77.9], "energy_meV_per_formula_unit": [0.0, 2.9, 7.6, 9.6, 6.2, -1.9, -6.4, -1.8, 2.1, 3.4, 2.8, -1.9, -5.6], "largest_force_left_eV_per_A": 0.04}}, "top": {"r²SCAN+rVV10": {"a_b_c_A": [5.329, 5.171, 5.152], "angles_deg": [92.0, 92.5, 92.1], "volume_per_cation_site_A3": 35.41, "by_element": {"Ce": {"coordination": 6.9, "bond_A": 2.291, "bader_charge_e": 2.42}, "Zr": {"coordination": 6.1, "bond_A": 2.135, "bader_charge_e": 2.69}, "O": {"coordination": 3.1, "bond_A": 2.145, "bader_charge_e": -1.34}}, "mean_anion_shifts_from_fluorite_A": {"tetragonal_along_a": 0.349, "polar_along_c": 0.122, "antipolar_along_c": 0.144}, "mean_stress_in_the_plane_GPa": 5.0}, "gap_eV": {"r²SCAN+rVV10": 2.42, "HSE06": 3.98}}}, "with the layers changing roles": {"motion": "The spacer layers turn polar as the polar ones turn into spacers. Halfway is the Pbcn structure, or the tetragonal one where the antipolar shift vanishes.", "barrier_meV_per_formula_unit": {"r²SCAN+rVV10": 8.6, "HSE06": 6.1}, "polarisation_uC_per_cm2": {"r²SCAN+rVV10": 39.9, "r²SCAN": 36.0, "PBEsol": 40.7, "LDA": 43.8}, "steepest_slope_as_a_field_there_and_back_MV_per_cm": {"LDA": [3.7, 3.6]}, "reversed_state's_energy_meV_per_formula_unit": {"r²SCAN+rVV10": 0.0, "r²SCAN": 0.0, "PBEsol": 0.0, "LDA": 0.0}, "no_field": "In r²SCAN+rVV10, r²SCAN and PBEsol the band takes another way, or is too irregular for one.", "antipolar_shift_near_halfway_A": {"r²SCAN+rVV10": 0.05, "r²SCAN": 0.08, "PBEsol": 0.04, "LDA": 0.01}, "r²SCAN+rVV10": {"polarisation_normal_to_the_film_uC_per_cm2": 22.4, "anions'_mean_travel_against_the_cations_A": 0.456, "effective_charge_of_an_anion_over_that_travel_e": -1.94, "images": {"charge_switched_uC_per_cm2": [0.0, 6.4, 13.3, 20.2, 27.5, 32.9, 38.4, 40.8, 39.9, 49.1, 44.3, 41.7, 41.9, 47.1, 58.2, 59.8, 66.3, 73.2, 79.7], "energy_meV_per_formula_unit": [0.0, 2.6, 8.5, 6.9, 4.4, 2.8, 3.4, 3.5, 5.0, 3.0, 2.4, 2.4, 4.7, 8.4, 8.4, 2.5, 0.0], "largest_force_left_eV_per_A": 0.07}}, "top": {"r²SCAN+rVV10": {"a_b_c_A": [5.321, 5.169, 5.151], "angles_deg": [92.1, 92.7, 92.2], "volume_per_cation_site_A3": 35.32, "by_element": {"Ce": {"coordination": 6.9, "bond_A": 2.289, "bader_charge_e": 2.42}, "Zr": {"coordination": 6.1, "bond_A": 2.138, "bader_charge_e": 2.69}, "O": {"coordination": 3.1, "bond_A": 2.147, "bader_charge_e": -1.34}}, "mean_anion_shifts_from_fluorite_A": {"tetragonal_along_a": 0.336, "polar_along_c": 0.108, "antipolar_along_c": 0.115}, "mean_stress_in_the_plane_GPa": 5.4}, "gap_eV": {"r²SCAN+rVV10": 2.46, "HSE06": 4.02}}}, "across the cation planes": {"motion": "The threefold oxygens go on through a plane of cations, by the Pbcm structure. That moves charge the opposite way to the other two routes.", "barrier_meV_per_formula_unit": {"r²SCAN+rVV10": 158.5, "r²SCAN": 172.3, "PBEsol": 159.8, "LDA": 161.3, "HSE06": 191.7}, "polarisation_uC_per_cm2": {"r²SCAN+rVV10": 77.4, "r²SCAN": 80.7, "PBEsol": 77.2, "LDA": 76.1}, "steepest_slope_as_a_field_there_and_back_MV_per_cm": {"r²SCAN+rVV10": [14.4, 14.8], "r²SCAN": [15.2, 15.3], "PBEsol": [15.0, 15.3], "LDA": [16.3, 16.5]}, "reversed_state's_energy_meV_per_formula_unit": {"r²SCAN": -8.9, "PBEsol": -8.7, "LDA": -9.4}, "r²SCAN+rVV10": {"polarisation_normal_to_the_film_uC_per_cm2": 43.6, "anions'_mean_travel_against_the_cations_A": 0.844, "effective_charge_of_an_anion_over_that_travel_e": -2.03, "images": {"charge_switched_uC_per_cm2": [0.0, 9.6, 22.2, 38.5, 56.5, 75.5, 96.9, 116.0, 132.4, 145.1, 154.8], "energy_meV_per_formula_unit": [0.0, 7.7, 37.4, 88.2, 137.7, 157.8, 134.4, 80.7, 28.4, -1.4], "largest_force_left_eV_per_A": 0.06}}, "top": {"r²SCAN+rVV10": {"a_b_c_A": [5.393, 5.089, 5.114], "angles_deg": [93.4, 92.2, 92.2], "volume_per_cation_site_A3": 34.97, "by_element": {"Ce": {"coordination": 6.3, "bond_A": 2.284, "bader_charge_e": 2.4}, "Zr": {"coordination": 6.0, "bond_A": 2.142, "bader_charge_e": 2.67}, "O": {"coordination": 3.0, "bond_A": 2.137, "bader_charge_e": -1.33}}, "mean_anion_shifts_from_fluorite_A": {"tetragonal_along_a": 0.356, "polar_along_c": 0.635, "antipolar_along_c": 0.634}, "mean_stress_in_the_plane_GPa": 10.2}, "gap_eV": {"r²SCAN+rVV10": 2.22, "HSE06": 3.75}}}}, "easiest_uniform_route": {"r²SCAN+rVV10": "with the layers changing roles or by the tetragonal structure (within 2 meV)", "HSE06": "by the tetragonal structure or with the layers changing roles (within 2 meV)"}, "lowest_free_path_found": {"search": "PET-MAD relaxed 14 paths, towards 3 reversed states. The one that was kept, by its r²SCAN+rVV10 top, began as the route by the tetragonal structure, taken as a moving front. It has 2 high summits in PET-MAD, of which r²SCAN+rVV10 refined 1.", "barrier_meV_per_formula_unit": {"r²SCAN+rVV10": 3.0, "r²SCAN": 1.3, "PBEsol": 1.7, "LDA": 1.8, "HSE06": 0.1}, "note": "Its rows of oxygen are in step at its top, as at a saddle of uniform reversal, though a single atom can lead the motion there. That top is lower than the bands above found.", "r²SCAN+rVV10": {"barrier_eV_per_cell": 0.1, "rows_of_oxygen_at_the_top": {"under a fifth of the way": 3, "on their way": 5, "over four fifths of the way": 0}}, "top": {"r²SCAN+rVV10": {"a_b_c_A": [5.319, 5.163, 5.154], "angles_deg": [92.1, 92.6, 92.3], "volume_per_cation_site_A3": 35.29, "by_element": {"Ce": {"coordination": 7.0, "bond_A": 2.292, "bader_charge_e": 2.42}, "Zr": {"coordination": 6.1, "bond_A": 2.138, "bader_charge_e": 2.69}, "O": {"coordination": 3.1, "bond_A": 2.147, "bader_charge_e": -1.34}}, "mean_anion_shifts_from_fluorite_A": {"tetragonal_along_a": 0.342, "polar_along_c": 0.135, "antipolar_along_c": 0.125}, "mean_stress_in_the_plane_GPa": 4.9}, "gap_eV": {"r²SCAN+rVV10": 2.45, "HSE06": 4.0}}}, "changes": {"from": "ZrO2 with Ce on 6.25% of the cation sites, as a (111) film at 0% biaxial strain", "the barrier to uniform reversal by the tetragonal structure, in meV per formula unit": {"r²SCAN+rVV10": -24.3, "HSE06": -27.9, "methods_agree_on_the_sign": "yes"}, "the barrier to uniform reversal with the layers changing roles, in meV per formula unit": {"HSE06": -25.2, "methods_agree_on_the_sign": "yes among these, but there is no value in r²SCAN and PBEsol"}, "the barrier to uniform reversal across the cation planes, in meV per formula unit": {"r²SCAN+rVV10": 25.8, "r²SCAN": 27.5, "PBEsol": 22.2, "LDA": 24.1, "HSE06": 26.6, "methods_agree_on_the_sign": "yes"}, "the barrier on the lowest free path found, in meV per formula unit": {"r²SCAN+rVV10": -27.8, "r²SCAN": -29.2, "PBEsol": -27.7, "HSE06": -30.6, "methods_agree_on_the_sign": "yes", "note": "The two paths lead to different reversed states, by different routes, which the methods can rank differently. The two paths differ in kind, as only one has its rows in step at its top."}, "the polarisation that reverses by the tetragonal structure, in μC/cm²": {"r²SCAN+rVV10": -11.9, "r²SCAN": -13.9, "PBEsol": -11.7, "LDA": -10.6, "methods_agree_on_the_sign": "yes"}, "the polarisation that reverses across the cation planes, in μC/cm²": {"r²SCAN+rVV10": 9.2, "r²SCAN": 11.0, "PBEsol": 9.0, "LDA": 7.8, "methods_agree_on_the_sign": "yes"}}, "r²SCAN+rVV10_structure_at_the_top_with_the_layers_changing_roles": {"cell_A": [[10.638, -0.149, -0.23], [-0.256, 10.332, -0.23], [-0.256, -0.149, 10.297]], "fractional_positions": {"Ce": "0.0033 0.0013 0.0150; 0.2471 0.4950 0.2589", "Zr": "0.0082 0.0088 0.5058; 0.9922 0.2556 0.2696; 0.9913 0.2508 0.7642; 0.0061 0.5080 0.0077; 0.0082 0.5083 0.5092; 0.9947 0.7469 0.2638; 0.9968 0.7480 0.7591; 0.2477 0.9939 0.2587; 0.2355 0.9982 0.7544; 0.2586 0.2370 0.9980; 0.2571 0.2404 0.5036; 0.2370 0.4956 0.7577; 0.2597 0.7391 0.0020; 0.2582 0.7474 0.5081; 0.5101 0.0082 0.0068; 0.5088 0.0125 0.5094; 0.4933 0.2516 0.2619; 0.4948 0.2524 0.7633; 0.5088 0.5077 0.0070; 0.5075 0.5134 0.5093; 0.4969 0.7565 0.2648; 0.4950 0.7539 0.7651; 0.7389 0.9995 0.2530; 0.7386 0.9949 0.7535; 0.7574 0.2445 0.0028; 0.7570 0.2403 0.5027; 0.7353 0.4955 0.2573; 0.7364 0.4967 0.7532; 0.7588 0.7379 0.0013; 0.7603 0.7412 0.4998", "O": "0.1607 0.1265 0.1327; 0.1029 0.1296 0.3799; 0.1536 0.1283 0.6281; 0.1086 0.1316 0.8751; 0.0777 0.3850 0.1536; 0.1498 0.3796 0.4119; 0.0739 0.3938 0.6608; 0.1630 0.3848 0.9063; 0.1488 0.6321 0.1262; 0.1055 0.6337 0.3863; 0.1543 0.6306 0.6328; 0.1021 0.6253 0.8787; 0.0905 0.8837 0.1668; 0.1671 0.8915 0.4123; 0.0789 0.8891 0.6533; 0.1617 0.8764 0.8965; 0.4058 0.1110 0.1342; 0.3573 0.1248 0.3812; 0.4021 0.1226 0.6293; 0.3569 0.1115 0.8810; 0.3401 0.3480 0.1498; 0.4048 0.3706 0.3996; 0.3277 0.3596 0.6557; 0.4111 0.3584 0.9040; 0.4064 0.6194 0.1322; 0.3642 0.6309 0.3901; 0.4035 0.6210 0.6353; 0.3550 0.6128 0.8841; 0.3348 0.8539 0.1571; 0.4103 0.8725 0.4003; 0.3339 0.8619 0.6599; 0.4130 0.8562 0.9101; 0.6530 0.1323 0.1327; 0.6048 0.1284 0.3821; 0.6539 0.1306 0.6329; 0.6032 0.1313 0.8828; 0.5799 0.3896 0.1525; 0.6560 0.3802 0.4005; 0.5755 0.3914 0.6534; 0.6597 0.3841 0.8998; 0.6555 0.6298 0.1327; 0.6062 0.6289 0.3820; 0.6546 0.6311 0.6312; 0.6040 0.6303 0.8828; 0.5834 0.8903 0.1530; 0.6621 0.8805 0.3978; 0.5783 0.8915 0.6538; 0.6611 0.8832 0.9002; 0.8954 0.1304 0.1386; 0.8549 0.1134 0.3858; 0.9030 0.1196 0.6316; 0.8507 0.1167 0.8807; 0.8313 0.3681 0.1535; 0.9042 0.3612 0.4077; 0.8275 0.3580 0.6574; 0.9117 0.3552 0.9090; 0.9022 0.6258 0.1283; 0.8572 0.6139 0.3807; 0.9016 0.6190 0.6300; 0.8534 0.6067 0.8839; 0.8379 0.8686 0.1488; 0.9132 0.8571 0.4055; 0.8308 0.8602 0.6526; 0.9046 0.8477 0.8981"}}, "notes_on_the_results": {"doubts": ["The free path reaches the same state as the route by the tetragonal structure over a lower top whose rows are also in step, so that band's barrier may be only an upper bound. The rest of the free path needn't be uniform, though.", "In r²SCAN the band with the layers changing roles settled on another way than in r²SCAN+rVV10, so its top (6.3 meV per formula unit) isn't counted as this route's barrier.", "In PBEsol the band with the layers changing roles settled on another way than in r²SCAN+rVV10, so its top (7.9 meV per formula unit) isn't counted as this route's barrier.", "On the free path HSE06 has only a point at the r²SCAN+rVV10 top, and is much lower there. Its own top may lie elsewhere on that path and be higher."]}, "run_times": ["tighter r²SCAN+rVV10 relaxations of the phases in our DFT code, 6 runs (96 atoms): 59 to 312 s each on 8 vCPUs (AMD EPYC, Intel Xeon).", "one route's r²SCAN+rVV10 relaxations and elastic bands in our DFT code, with starts and steps from PET-MAD, 3 runs (96 atoms): 1,076 to 2,101 s each on 4 vCPUs (AMD EPYC).", "one route's r²SCAN+rVV10 relaxations and elastic bands in our DFT code, with starts and steps from PET-MAD (96 atoms): 246 s on 16 vCPUs (AMD EPYC).", "a search for paths with PET-MAD, and its r²SCAN+rVV10 saddles in our DFT code (96 atoms): 1,236 s on 8 vCPUs (AMD EPYC).", "a search for paths with PET-MAD, and its r²SCAN+rVV10 saddles in our DFT code (96 atoms): 948 s on 16 vCPUs (AMD EPYC).", "r²SCAN+rVV10 single points in our DFT code, with a search for lower electronic states and Bader charges (96 atoms): 1,015 s on 8 vCPUs (AMD EPYC).", "the phases, bands and saddle relaxed again in r²SCAN, in our DFT code, with steps from PET-MAD (96 atoms): 6,731 s on 8 vCPUs (Intel Xeon).", "tighter r²SCAN relaxations of the phases in our DFT code (96 atoms): 377 s on 8 vCPUs (AMD EPYC).", "r²SCAN single points in our DFT code, with a search for lower electronic states (96 atoms): 877 s on 8 vCPUs (Intel Xeon).", "the phases, bands and saddle relaxed again in PBEsol, in our DFT code, with steps from PET-MAD (96 atoms): 3,106 s on 8 vCPUs (Intel Xeon).", "tighter PBEsol relaxations of the phases in our DFT code (96 atoms): 1,482 s on 8 vCPUs (Intel Xeon).", "PBEsol single points in our DFT code, with a search for lower electronic states (96 atoms): 460 s on 8 vCPUs (AMD EPYC).", "the phases, bands and saddle relaxed again in LDA, in our DFT code, with steps from PET-MAD (96 atoms): 3,519 s on 8 vCPUs (Intel Xeon).", "tighter LDA relaxations of the phases in our DFT code (96 atoms): 830 s on 8 vCPUs (Intel Xeon).", "LDA single points in our DFT code, with a search for lower electronic states (96 atoms): 1,014 s on 8 vCPUs (Intel Xeon).", "HSE06 single points in our DFT code, with a search for lower electronic states (96 atoms): 5,760 s on 16 vCPUs (Intel Xeon).", "r²SCAN+rVV10 single points in our DFT code, with a search for lower electronic states and Berry phases (96 atoms): 2,255 s on 8 vCPUs (AMD EPYC).", "r²SCAN single points in our DFT code, with a search for lower electronic states and Berry phases (96 atoms): 1,750 s on 8 vCPUs (AMD EPYC).", "PBEsol single points in our DFT code, with a search for lower electronic states and Berry phases (96 atoms): 9,428 s on 8 vCPUs (Intel Xeon).", "LDA single points in our DFT code, with a search for lower electronic states and Berry phases (96 atoms): 2,996 s on 8 vCPUs (Intel Xeon).", "HSE06 single points in our DFT code, with a search for lower electronic states (96 atoms): 45 s on one H100."]}